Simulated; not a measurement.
{"material": "amorphous Zr₃₇Y₃₃La₃₀ oxide", "family": "amorphous high-κ oxides", "design": {"base": "Zr", "second": "Y", "second_percent": 33, "third": "La", "third_percent": 30, "fourth": null, "fourth_percent": 0, "nitrogen": 0}, "nominal_atomic_percent": {"La": 11.17, "O": 62.76, "Y": 12.29, "Zr": 13.78}, "method": "The learned potential PET-MAD-S 1.6 cooled 6 melts of about 102 atoms (starting temperature 4200 to 4500 K) at 93 to 290 K/ps, with its pressure corrected to DFT's, to 45% of their starting temperature, and then to 300 K in a few ps. r²SCAN+rVV10 then relaxed each glass's atoms and volume at 0 K. Springs kept the hot anions from pairing. So fast a quench leaves more disorder than a real glass has, and the composition may really crystallise or unmix. VASP then calculated the cells in r²SCAN+rVV10 at one k-point, without spin. A cell counts as relaxed if no force is over 0.15 eV/Å. A learned potential proposes how the ions follow a strain or a field, and directions in which it slides are pinned. That can leave one cell's modulus a fifth too high. The moduli are Voigt's averages, an upper bound. Neighbours are counted within 1.32 times the cation's usual distance to its three nearest anions, and their means are over the cations. The mean bond length averages each kind of bond's median. The formation energy is from the elements' crystals and molecules, whose runs had their own cutoff and k-meshes, with no correction. The electrons' responses are plain r²SCAN's. The spectrum is of independent electrons on a finer mesh, with the empty bands raised by HSE06's shift. Tauc's line is fitted where α is 30,000 to 200,000 per cm, and no gap is given where it ends well below the cells' lowest transitions. The index is at 633 nm, from ε∞ in a finite field, with that spectrum's dispersion.", "check_against_measurements": {"summary": "Against measurements on dense films and bulk glasses of oxides and oxynitrides, this method's mean error, and its root-mean-square error in a change, were: density 1% low and 5% (45 cases); Young's modulus 18% low and 21% (29 cases); index 1% high and 3% (34 cases); dielectric constant κ 3% low and 37% (76 cases); Tauc gap 13% low and 23% (31 cases, and 1 with no value). Over amorphous materials of all sorts, they were 1% high and 2% for 50 bond lengths, and 1% high and 13% for 53 coordination numbers. No formation energy or thermal conductivity was compared.", "properties": {"density": {"bar": "met", "least_change_taken_as_resolved": "12%"}, "Young's modulus": {"bar": "missed, with an error in a change of 21% (23% among films), against a bar of 11% and 64% for predicting no change", "least_change_taken_as_resolved": "26%"}, "refractive index": {"bar": "missed, with an error in a change of 4.1% among films, against a bar of 3.5% and 19% for predicting no change", "least_change_taken_as_resolved": "7%"}, "dielectric constant κ": {"bar": "missed, with an error in a change of 37% (45% among films), against a bar of 15% and 90% for predicting no change", "least_change_taken_as_resolved": "57%"}, "Tauc gap": {"bar": "missed, with an error in a change of 23%, against a bar of 9% and 39% for predicting no change", "least_change_taken_as_resolved": "26%"}, "mean bond length": {"bar": "missed, with an error in a change of 2.7% among films, against a bar of 2% and 22% for predicting no change", "least_change_taken_as_resolved": "4%"}, "mean coordination number": {"bar": "missed, with an error in a change of 13% (15% among films), against a bar of 10% and 69% for predicting no change", "least_change_taken_as_resolved": "17%"}}}, "known_limit": "In the comparison with measurements, five of nine films with much La or Zr had a calculated κ of 1.6 to 1.8 times the measured one, though two of LaLuO₃ had a third too little. So a rise in κ that comes from adding either may not be real.", "density_g_per_cm3": {"mean": 5.607, "standard_error": 0.052, "cells": 6}, "youngs_modulus_gpa": {"mean": 115.838, "standard_error": 4.505, "cells": 6}, "refractive_index": {"mean": 2.084, "standard_error": 0.006, "cells": 4}, "static_dielectric_constant": {"mean": 22.621, "standard_error": 0.683, "cells": 4}, "tauc_gap_ev": {"mean": 5.215, "standard_error": 0.056, "cells": 4}, "mean_coordination": {"mean": 6.425, "standard_error": 0.083, "cells": 6}, "mean_bond_length_angstrom": {"mean": 2.294, "standard_error": 0.006, "cells": 6}, "formation_energy_ev_per_atom": {"mean": -3.75, "standard_error": 0.013, "cells": 6}, "reuss_lower_bound_on_youngs_modulus_gpa": 110.864, "neighbours": {"La": {"O": {"number": 6.942, "median_distance_angstrom": 2.481}}, "O": {"La": {"number": 1.247, "median_distance_angstrom": 2.481}, "Y": {"number": 1.234, "median_distance_angstrom": 2.298}, "Zr": {"number": 1.333, "median_distance_angstrom": 2.115}}, "Y": {"O": {"number": 6.32, "median_distance_angstrom": 2.298}}, "Zr": {"O": {"number": 6.095, "median_distance_angstrom": 2.115}}}, "spectrum": {"note": "Near and below the gap it includes the defect states that so fast a quench leaves.", "photon_energy_ev": [4.2, 4.7, 5.2, 5.7, 6.2, 6.7, 7.2, 7.7, 8.2], "epsilon_2": [0.0, 0.0, 0.027, 0.413, 1.561, 3.198, 4.464, 4.918, 4.975]}, "notes_on_the_results": {"remarks": ["1 of the 6 melts showed Bragg peaks at first, and ended amorphous only when cooled again, faster.", "HSE06's highest filled and lowest empty levels at Γ, which may be a defect's, lie 5.18, 5.17, 4.80, 5.36 eV apart in the cells. It puts the six levels on each side of the gap 1.11 eV further apart, on average, than r²SCAN does.", "Tauc's line is fitted to the cells' mean r²SCAN spectrum of independent electrons, raised by that much, where α is 30,000 to 200,000 cm⁻¹. α first reaches 10,000 cm⁻¹ at 5.40 eV and 100,000 cm⁻¹ at 5.95 eV.", "The cells' own indices are 2.076, 2.098, 2.073, 2.089, and those cells' mean density is 5.662 g/cm³."]}, "run_times": ["melt and quench on the learned potential PET-MAD-S 1.6 (with VASP's single points, to correct its pressure), 6 runs (102 atoms): 6,459 to 11,105 s each on 4 vCPUs (AMD EPYC).", "r²SCAN+rVV10 relaxation in VASP, 6 runs (102 atoms): 510 to 1,519 s each on 16 vCPUs (AMD EPYC, Intel Xeon).", "r²SCAN response to a field in VASP, 4 runs (102 atoms): 1,687 to 3,052 s each on 16 vCPUs (AMD EPYC, Intel Xeon).", "r²SCAN+rVV10 force constants in VASP, 4 runs (102 atoms): 654 to 1,166 s each on 16 vCPUs (AMD EPYC, Intel Xeon).", "r²SCAN+rVV10 elastic constants in VASP, 6 runs (102 atoms): 1,091 to 1,703 s each on 16 vCPUs (AMD EPYC, Intel Xeon).", "HSE06 levels in VASP, 4 runs (102 atoms): 421 to 681 s each on 16 vCPUs (AMD EPYC, Intel Xeon).", "r²SCAN optical spectrum in VASP, 4 runs (102 atoms): 972 to 1,238 s each on 16 vCPUs (AMD EPYC)."]}